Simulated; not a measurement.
{"material": "AlN with Ca on 16.7% of the cation sites and Hf on 16.7% of the cation sites, as a (0001) film at 0% biaxial strain", "wanted": "its permittivity, stiffness and piezoelectric constants", "series": ["AlN with 8 X on cation sites and 8 Hf on cation sites, in a cell of 48 formula units, as a film at 0% strain: the element X changes", "AlN with 8 Ca on cation sites and 8 X on cation sites, in a cell of 48 formula units, as a film at 0% strain: the element X changes", "AlN with n Ca on cation sites and n Hf on cation sites, in a cell of 48 formula units, as a film at 0% strain: the number n changes", "AlN with 8 Ca on cation sites and 8 Hf on cation sites, in a cell of 48 formula units, as a film: the strain changes"], "method": "Plane-wave PAW DFT in our DFT code, at 0 K, in a neutral periodic cell of 48 formula units, Al32Ca8Hf8N48, with a smooth cutoff centred at 570 eV (510 in HSE06). Structures were searched with the learned potential PET-MAD, and relaxed on the forces of r²SCAN+rVV10. The cations are in one fixed quasi-random arrangement. The film is a bulk cell with no surfaces, whose plane is held at this strain from the same composition's stress-free wurtzite phase (positive is tensile). Its height is free. Values in r²SCAN, PBEsol and LDA are each relaxed again in that functional, on its own lattice. Gaps are between the last filled and the first empty level on four k-points that include Γ, after a search for lower electronic states, and HSE06's are on the r²SCAN+rVV10 structures. Optical permittivities and Born charges are by perturbation theory, on k-points that our DFT code refines. The ions' harmonic response, the stiffness and the Berry phases are by finite differences on the k-point (¼, ¼, ¼).", "definitions": "Permittivities are relative and at fixed strain, stiffnesses are at fixed field, and piezoelectric constants are the proper ones. All are those of one domain, with no part from moving walls, hopping defects or a change of phase. Axis 3 is c, from a cation to the anion that it bonds along c, and the tensors are averaged about it. d33f = e33/C33 and e31f = e31 − e33·C13/C33 are a clamped film's, kt² = e33²/(e33² + ε₀·ε33·C33), and the sound speed is the longitudinal one at open circuit. Stiffnesses are the slopes of the stress in the strained state, and C13 is that of σ3. The effective polar frequency is that at which one vibration with all the Born charges' strength would give the ions' part of the permittivity. The shifts are means along axis 3, for a field or a strain along it, and linearity is tested only there. Coordinations are Hoppe's effective ones.", "known_errors": ["Mean errors of r²SCAN+rVV10 against measurements at room temperature, with marks that were set beforehand: undoped wurtzites' stiffness, 5% on 15 values (mark 10%); undoped wurtzites' piezoelectric constants, 17% on 6 values (mark 20%); undoped wurtzites' static permittivity, 8% on 5 values (mark 15%); AlScN's stiffness, 5% on 14 values (mark 10%) and 8% on 6 changes with doping (mark 50%); AlScN's piezoelectric constants e, 10% on 11 values (mark 20%) and 22% on 2 changes with doping (mark 50%); AlScN's piezoelectric constants d, 13% on 7 values (mark 30%); d33 in wurtzite alloys other than AlScN, 57% on 4 values (mark 30%), which misses; their gain in d33, 37% on 6 changes with doping (mark 50%); AlN alloys' coupling, 36% on 7 values (mark 30%) and 65% on 2 changes with doping (mark 50%), which misses; AlN alloys' sound speed, 6% on 5 values (mark 7%) and 20% on 3 changes with doping (mark 50%); AlN alloys' static permittivity, 19% on 8 values (mark 20%); wurtzites' optical permittivity, 12% on 11 values (mark 10%) and 37% on 5 changes with doping (mark 50%), which misses.", "For AlN and its alloys alone, the sizes were off by these amounts: static permittivity −35 to +15% (9 values); constants e −13 to +24% (14 values); constants d −22 to +28% (9 values); coupling −4 to +94% (7 values); stiffness −16 to +14% (19 values); optical permittivity −6 to −3% (3 values).", "Most alloys' measured values are films' or resonators', and laboratories differ by up to about half, so that error may not all be the method's. Strained films, GaN's piezoelectric constants and hosts other than AlN, GaN and ZnO weren't checked against measurements.", "Against denser k-meshes, in three alloys, the semilocal permittivities, stiffnesses and e33 moved by 0.2% at most, and the shears' e by under 2%.", "In 8 polar cells VASP, along our DFT code's patterns of shifts, differed on average by 12.6% in the ions' part of ε33, 1.2% in e33 and 0.3% in C33.", "In 12 nitride alloys, the standard deviation between two or three quasi-random arrangements was 0 to 8% in e33, 1 to 12% in d33f and 0 to 5% in ε33."], "phases": {"wurtzite": {"static_permittivity_33": {"r²SCAN+rVV10": 12.53, "r²SCAN": 12.86, "PBEsol": 13.26, "LDA": 12.88}, "static_permittivity_11": {"r²SCAN+rVV10": 9.66, "r²SCAN": 9.68, "PBEsol": 10.27, "LDA": 10.08}, "optical_permittivity_33": {"r²SCAN+rVV10": 5.12, "r²SCAN": 5.09, "PBEsol": 5.64, "LDA": 5.58}, "optical_permittivity_11": {"r²SCAN+rVV10": 4.95, "r²SCAN": 4.92, "PBEsol": 5.42, "LDA": 5.37}, "e33_C_per_m2": {"r²SCAN+rVV10": 1.74, "r²SCAN": 1.61, "PBEsol": 1.85, "LDA": 2.0}, "e31_C_per_m2": {"r²SCAN+rVV10": -0.73, "r²SCAN": -0.73, "PBEsol": -0.73, "LDA": -0.75}, "e15_C_per_m2": {"r²SCAN+rVV10": -0.32, "r²SCAN": -0.3, "PBEsol": -0.33, "LDA": -0.35}, "d33f_pm_per_V": {"r²SCAN+rVV10": 7.77, "r²SCAN": 7.18, "PBEsol": 9.04, "LDA": 9.42}, "e31f_C_per_m2": {"r²SCAN+rVV10": -1.63, "r²SCAN": -1.54, "PBEsol": -1.76, "LDA": -1.91}, "thickness_coupling_kt2_percent": {"r²SCAN+rVV10": 10.9, "r²SCAN": 9.2, "PBEsol": 12.5, "LDA": 14.2}, "C33_GPa": {"r²SCAN+rVV10": 224, "r²SCAN": 224, "PBEsol": 205, "LDA": 212}, "C11_GPa": {"r²SCAN+rVV10": 274, "r²SCAN": 272, "PBEsol": 259, "LDA": 271}, "C12_GPa": {"r²SCAN+rVV10": 132, "r²SCAN": 129, "PBEsol": 129, "LDA": 138}, "C13_GPa": {"r²SCAN+rVV10": 116, "r²SCAN": 113, "PBEsol": 114, "LDA": 123}, "C44_GPa": {"r²SCAN+rVV10": 83, "r²SCAN": 83, "PBEsol": 77, "LDA": 81}, "sound_speed_along_c_km_per_s": {"r²SCAN+rVV10": 7.31, "r²SCAN": 7.26, "PBEsol": 7.07, "LDA": 7.17}, "gap_eV": {"r²SCAN+rVV10": 2.15, "r²SCAN": 2.18, "PBEsol": 1.79, "LDA": 1.73, "HSE06": 2.94}, "lattice_constants_A": {"r²SCAN+rVV10": [3.298, 5.14], "r²SCAN": [3.302, 5.154], "PBEsol": [3.303, 5.135], "LDA": [3.277, 5.083]}, "what_explains_them_in_r²SCAN+rVV10": {"c_over_a": 1.559, "mean_u": 0.3898, "least_and_most_buckling_of_a_column_A": [0.2, 0.75], "volume_per_cation_site_A3": 24.21, "density_g_per_cm3": 4.693, "by_element": {"Al": {"coordination": 3.9, "bond_A": 1.91, "bader_charge_e": 2.49, "born_charge_11_33_e": [2.63, 2.74], "shift_against_N_pm_per_MV_per_cm": 0.3, "shift_against_N_pm_per_percent_of_strain": 0.74}, "Ca": {"coordination": 4.0, "bond_A": 2.279, "bader_charge_e": 1.43, "born_charge_11_33_e": [2.18, 2.24], "shift_against_N_pm_per_MV_per_cm": 0.46, "shift_against_N_pm_per_percent_of_strain": 2.28}, "Hf": {"coordination": 4.0, "bond_A": 2.047, "bader_charge_e": 2.3, "born_charge_11_33_e": [3.49, 3.81], "shift_against_N_pm_per_MV_per_cm": 0.41, "shift_against_N_pm_per_percent_of_strain": 1.9}, "N": {"coordination": 3.5, "bond_A": 1.945, "bader_charge_e": -2.28, "born_charge_11_33_e": [-2.7, -2.83]}}, "mean_stress_in_the_plane_GPa": 0.0, "effective_polar_frequency_11_33_per_cm": [564, 471], "ions'_part_of_the_permittivity_33": {"linear": 7.41, "between fields of ±1 MV/cm": 7.43}, "with_the_ions_clamped": {"e33_C_per_m2": -0.5, "C33_GPa": 373}, "ions'_part_of_e33_C_per_m2": {"linear": 2.24, "between strains of ±0.5%": 2.24}}}}, "changes": {"from": "AlN with Ca on 16.7% of the cation sites and Hf on 16.7% of the cation sites, stress-free", "the wurtzite phase's static permittivity along c": {"r²SCAN+rVV10": 0.0, "r²SCAN": 0.0, "PBEsol": 0.0, "LDA": 0.0, "methods_agree_on_the_sign": "too close to tell"}, "the wurtzite phase's e33, in C/m²": {"r²SCAN+rVV10": 0.0, "r²SCAN": 0.0, "PBEsol": 0.0, "LDA": 0.01, "methods_agree_on_the_sign": "too close to tell"}, "the wurtzite phase's d33 with its plane clamped, in pm/V": {"r²SCAN+rVV10": 0.0, "r²SCAN": 0.0, "PBEsol": 0.01, "LDA": 0.03, "methods_agree_on_the_sign": "too close to tell"}, "the wurtzite phase's thickness coupling kt², in %": {"r²SCAN+rVV10": 0.0, "r²SCAN": 0.0, "PBEsol": 0.0, "LDA": 0.1, "methods_agree_on_the_sign": "too close to tell"}, "the wurtzite phase's C33, in GPa": {"r²SCAN+rVV10": 0, "r²SCAN": 0, "PBEsol": 0, "LDA": 0, "methods_agree_on_the_sign": "too close to tell"}}, "r²SCAN+rVV10_structure_of_the_wurtzite_phase": {"cell_A": [[9.894, 0.0, 0.0], [0.0, 11.425, 0.0], [0.0, 0.0, 10.281]], "fractional_positions": {"Al": "0.9982 0.0114 0.9971; 0.1670 0.2417 0.0023; 0.0011 0.1560 0.2485; 0.9937 0.0082 0.5035; 0.1526 0.2582 0.5032; 0.9956 0.1719 0.7489; 0.1592 0.4147 0.7436; 0.9862 0.6730 0.2635; 0.1585 0.9300 0.2581; 0.9897 0.4978 0.5165; 0.9885 0.6697 0.7427; 0.1568 0.9188 0.7500; 0.3285 0.1644 0.2612; 0.5080 0.4068 0.2606; 0.5104 0.2497 0.4972; 0.3359 0.4963 0.0177; 0.5059 0.7380 0.9987; 0.5134 0.9235 0.2643; 0.5200 0.7524 0.5034; 0.5128 0.9016 0.7444; 0.8347 0.2448 0.9907; 0.6719 0.1573 0.2604; 0.6755 0.9978 0.5040; 0.8340 0.2444 0.5052; 0.6723 0.1655 0.7393; 0.8310 0.4117 0.7455; 0.6585 0.4932 0.9981; 0.8356 0.9236 0.2630; 0.6781 0.4996 0.5075; 0.8282 0.7562 0.5113; 0.6740 0.6637 0.7472; 0.8417 0.9282 0.7448", "Ca": "0.1618 0.4047 0.2393; 0.3437 0.9910 0.9925; 0.3416 0.0019 0.4912; 0.3283 0.1587 0.7312; 0.5067 0.4158 0.7460; 0.3380 0.6863 0.7594; 0.6678 0.0035 0.9902; 0.8165 0.7654 0.9815", "Hf": "0.9940 0.4977 0.9823; 0.1498 0.7566 0.0099; 0.1551 0.7546 0.4961; 0.5022 0.2528 0.0079; 0.3395 0.6737 0.2367; 0.3298 0.4933 0.4938; 0.8331 0.4076 0.2497; 0.6745 0.6664 0.2494", "N": "0.9957 0.9987 0.1903; 0.1638 0.2164 0.1841; 0.9950 0.1689 0.4367; 0.1432 0.4222 0.4565; 0.0049 0.0121 0.6861; 0.1356 0.2637 0.6850; 0.0018 0.1753 0.9386; 0.1759 0.4129 0.9578; 0.9767 0.5220 0.1821; 0.1484 0.7570 0.2151; 0.9808 0.6581 0.4495; 0.1358 0.9194 0.4367; 0.9942 0.5011 0.7079; 0.1331 0.7611 0.6886; 0.0043 0.6629 0.9249; 0.1433 0.9166 0.9378; 0.3382 0.9953 0.2340; 0.5061 0.2436 0.2127; 0.3270 0.2065 0.4421; 0.5220 0.4162 0.4463; 0.3346 0.9559 0.7117; 0.5239 0.2356 0.6717; 0.3311 0.1843 0.9503; 0.4927 0.4241 0.9702; 0.3587 0.4990 0.2105; 0.5128 0.7633 0.1892; 0.3454 0.6760 0.4436; 0.5351 0.9023 0.4411; 0.3076 0.4972 0.6836; 0.5342 0.7479 0.6773; 0.3288 0.6630 0.0005; 0.5149 0.8764 0.9225; 0.6730 0.0007 0.2148; 0.8355 0.2367 0.1834; 0.6756 0.1645 0.4426; 0.8354 0.4120 0.4493; 0.6737 0.0004 0.6912; 0.8350 0.2505 0.6895; 0.6729 0.1906 0.9232; 0.8182 0.4092 0.9399; 0.6623 0.4889 0.1901; 0.8392 0.7622 0.2121; 0.6757 0.6611 0.4457; 0.8387 0.9181 0.4520; 0.6986 0.5111 0.6836; 0.8325 0.7558 0.6989; 0.6428 0.6416 0.9347; 0.8585 0.9418 0.9195"}}, "run_times": ["one phase's search with PET-MAD, and its r²SCAN+rVV10 relaxations in our DFT code, 2 runs (96 atoms): 187 to 205 s each on 8 vCPUs (AMD EPYC).", "one phase's r²SCAN+rVV10 relaxations in our DFT code as a clamped film, with starts and steps from PET-MAD (96 atoms): 263 s on 8 vCPUs (Intel Xeon).", "r²SCAN+rVV10 relaxations and responses to fields and strains, for 1 phase, in our DFT code (96 atoms): 1,345 s on 16 vCPUs (Intel Xeon).", "the phases relaxed again in r²SCAN, in our DFT code, with steps from PET-MAD (96 atoms): 149 s on 8 vCPUs (Intel Xeon).", "r²SCAN relaxations and responses to fields and strains, for 1 phase, in our DFT code (96 atoms): 499 s on 16 vCPUs (AMD EPYC).", "the phases relaxed again in PBEsol, in our DFT code, with steps from PET-MAD (96 atoms): 94 s on 8 vCPUs (Intel Xeon).", "PBEsol relaxations and responses to fields and strains, for 1 phase, in our DFT code (96 atoms): 559 s on 16 vCPUs (Intel Xeon).", "the phases relaxed again in LDA, in our DFT code, with steps from PET-MAD (96 atoms): 106 s on 8 vCPUs (Intel Xeon).", "LDA relaxations and responses to fields and strains, for 1 phase, in our DFT code (96 atoms): 321 s on 16 vCPUs (AMD EPYC).", "HSE06 single points in our DFT code, with a search for lower electronic states (96 atoms): 430 s on 16 vCPUs (Intel Xeon)."]}